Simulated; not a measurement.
{"formula": "AgGaO(SO4)", "space_group": "C2/c", "property": "effective masses", "method": {"name": "r²SCAN without spin–orbit coupling or phonons, as the bare bands' conductivity masses, averaged over each edge's carriers at 300 K", "program": "The DFT code and BoltzTraP2 26.3.1", "known_error": "We have no test on bands as narrow as its holes', whose masses depend strongly on the functional, and whose real carriers often hop as small polarons, while in our tests the electrons' masses of 12 semiconductors were 8% off HSE06's."}, "notes": ["A carrier's mass is the harmonic mean over directions.", "The distance to the next band is the least at one k-point, among the states within 0.1 eV of the edge.", "Coordinates of k are in the reciprocal axes of the conventional cell.", "The remaining notes are on the crystal's structure and ground state.", "r²SCAN puts Cu's and Ag's filled d levels too high, so such a compound's gap is typically 0.8 to 1.5 eV too narrow, and can close."], "values": {"electron_mass_mₑ": 0.42, "electron_masses_by_direction_mₑ": {"at 3° from c": 0.38, "along b": 0.39, "at 3° from the normal to the bc plane": 0.5}, "electron_density_of_states_mass_mₑ": 0.42, "effective_density_of_conduction_states_at_300_K_per_cm3": 6.7e+18, "conduction_bottom_at": "Γ", "distance_to_the_next_conduction_band_eV": 2.58, "hole_mass_mₑ": 5.0, "hole_masses_by_direction_mₑ": {"along b": 2.8, "at 7° from [10−1]": 6.6, "at 5° from [101]": 12}, "hole_density_of_states_mass_mₑ": 5.5, "effective_density_of_valence_states_at_300_K_per_cm3": 3.2e+20, "valence_top_at": "zone-boundary point k = (0, 1, 0)", "distance_to_the_next_valence_band_eV": 0.07}, "structure": {"cell": {"a": 6.887, "b": 8.817, "c": 6.715, "beta": 113.78}, "sites": [["Ag", "4e", 0, 0.3317, 0.25], ["Ga", "4a", 0, 0, 0], ["S", "4e", 0, 0.6816, 0.25], ["O", "4e", 0, 0.0709, 0.25], ["O", "8f", 0.0926, 0.2205, 0.6299], ["O", "8f", 0.1667, 0.4166, 0.9059]], "relaxed_in": "r²SCAN", "starting_structure": "a calculated one from the Alexandria database"}, "ground_state": {"method": "r²SCAN", "program": "dft", "energy_above_hull_meV_per_atom": 73, "magnetic_order": "none"}, "run_times": {"this_property": ["r²SCAN single point with band energies, 5 runs (16 atoms, 48 k-points): from 10 s (bands at 86 k-points) to 13 s (bands at 320 k-points) on 16 vCPUs (AMD EPYC), summing to 55 s.", "BoltzTraP2, band interpolation and Boltzmann transport (16 atoms, 5 bands, 580 irreducible k-points): 8 s on 4 vCPUs (AMD EPYC).", "Together these used 15 vCPU-minutes."]}}